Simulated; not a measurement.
{"formula": "C8H22I6N2", "space_group": "P-1", "property": "band gap", "method": {"name": "HSE06, without phonons or spin–orbit coupling, but for the values that name the coupling", "program": "dft", "known_error": ""}, "notes": ["HSE06's band edges were sought on its k-mesh, at points where the ground state's bands lie at or near their edges, and where its own levels pointed to a narrower gap. So a place that symmetry doesn't fix is usually taken from those bands, and is only rough.", "The change that spin–orbit coupling makes to the gap is from HSE06 made self-consistent with it.", "Coordinates of k are in the reciprocal axes of the conventional cell."], "values": {"band_gap_eV": 2.24, "gap_type": "indirect", "valence_top_at": "zone-boundary point k = (0.5, 0, 0.5)", "conduction_bottom_at": "near k = (0.22, 0.06, −0.27)", "least_direct_gap_eV": 2.29, "least_direct_gap_at": "zone-boundary point k = (0.5, 0, 0.5)", "band_gap_with_spin_orbit_eV": 1.98, "least_direct_gap_with_spin_orbit_eV": 2.03}, "structure": {"cell": {"a": 6.18, "b": 7.014, "c": 12.406, "alpha": 76.51, "beta": 77.55, "gamma": 83.29}, "sites": [["C", "2i", 0.0006, 0.0571, 0.4398], ["C", "2i", 0.1993, 0.8483, 0.7231], ["C", "2i", 0.2106, 0.9581, 0.6011], ["C", "2i", 0.4063, 0.8606, 0.7668], ["H", "2i", 0.0234, 0.2123, 0.434], ["H", "2i", 0.0552, 0.9079, 0.777], ["H", "2i", 0.1437, 0.0017, 0.3833], ["H", "2i", 0.174, 0.6935, 0.7302], ["H", "2i", 0.2369, 0.1132, 0.5932], ["H", "2i", 0.2443, 0.8088, 0.9362], ["H", "2i", 0.3496, 0.6046, 0.894], ["H", "2i", 0.3538, 0.8976, 0.5471], ["H", "2i", 0.4349, 1.0115, 0.7662], ["H", "2i", 0.4465, 0.2061, 0.2806], ["H", "2i", 0.5162, 0.7516, 0.9215], ["N", "2i", 0.3794, 0.7493, 0.8871], ["I", "2i", 0.121, 0.6512, 0.2194], ["I", "2i", 0.198, 0.2434, 0.9536], ["I", "2i", 0.4018, 0.5751, 0.379]], "relaxed_in": "r²SCAN+rVV10", "starting_structure": "a measured one from the Crystallography Open Database"}, "ground_state": {"method": "r²SCAN+rVV10", "program": "dft", "energy_above_hull_meV_per_atom": 42, "band_gap_eV": 1.63, "band_gap_with_spin_orbit_eV": 1.39, "magnetic_order": "none"}, "run_times": {"this_property": ["HSE06 single point with band energies (38 atoms, 24 k-points, bands at 5 k-points): 31 s on 32 vCPUs (Intel Xeon).", "HSE06 single point with band energies (38 atoms, 12 k-points, bands at 2 k-points): 35 s on 16 vCPUs (Intel Xeon).", "HSE06+SOC single point with band energies (38 atoms, 12 k-points, bands at 2 k-points): 3.6 min on 32 vCPUs (Intel Xeon).", "Together these used 2.4 vCPU-hours."]}}